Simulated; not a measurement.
{"material": "amorphous Be₀.₆Hf₀.₄O₁.₄ on 4H-SiC", "family": "amorphous insulators on GaN and silicon carbide", "design": {"channel": "4H-SiC", "host": "Be", "guest": "Hf", "share": 0.4, "nitrogen": 0}, "what": "one periodic stack of amorphous Be₀.₆Hf₀.₄O₁.₄ and 4H-SiC(0001), with two interfaces", "formula": "Be27Hf18C120H24O75Si120", "method": "Quenched from the melt with the learned potential PET-MAD, and partly relaxed in r²SCAN with the channel's inner planes held. The barriers use this stack's line-up, HSE06 edges for the channel, and dielectric-dependent PBE0 edges for the vibrating glass. The channel is two mirrored halves, whose backs are capped with hydrogen and face each other across a gap.", "check_against_measurements": {"summary": "Barriers for holes were compared with 18 photoemission values from three groups, mostly of simple oxides on GaN. A change of insulator within one group's values was 0.63 eV off, against 1.03 eV for predicting no change, but among the metal oxides alone it was hardly better than predicting no change. Barriers for electrons failed the same check (1.6 eV off, no better than no change), and oxynitrides, the interface's own dipole and the other properties are unchecked.", "properties": {"barrier for holes": {"bar": "missed, with an error in a change of 0.63 eV, where 0.5 was allowed and predicting no change gives 1.03", "least_change_taken_as_resolved": "0.65 eV"}}, "failed": {"barrier for electrons": "an error in a change of 1.63 eV, against a bar of 0.50 and 1.60 for predicting no change"}}, "known_limit": "Against 12 measured cases on GaN and SiC, ten of this method's conduction edges were within about 0.8 eV, as often high as low. MgO's was about 3 eV too low, and that of an oxide of Al and Ti 1.5 eV too high. So a change in the barrier for electrons between insulators was no better than predicting none.", "caveats": ["By our own rule, a cell is partly crystallised if its cations' strongest Bragg peak is over half a perfect crystal's. Glassy ones have 0.15 to 0.4 of it, and some lie between.", "The hybrid's gaps of these glasses can miss those of real films by about 2 eV either way. Silica's is 9.9 eV against a measured 8.9 (Afanas'ev and Stesmans, 2000), and MgO's barriers on GaN are 2.3 eV for holes and 0.1 for electrons, against a measured 1.2 and 2.8 (Supardan and colleagues, 2019)."], "quench_ps": 14.1, "partly_crystallised": false, "strongest_bragg_peak_of_the_cations": 0.175, "barriers_ev": {"electrons": 1.222, "holes": 2.594}, "r2scan_gap_at_one_k_point_ev": 2.883, "largest_force_left_ev_angstrom": 0.076, "structure_from_learned_potential": {"lattice_angstrom": [[9.228, 5.328, 0.0], [-9.228, 5.328, 0.0], [0.0, 0.0, 43.156]], "sites_fractional": [["Si", 0.9987, 0.4991, 0.637], ["Si", 0.1676, 0.8407, 0.6353], ["Si", 0.999, 0.002, 0.6356], ["Si", 0.1659, 0.3365, 0.6345], ["Si", 0.336, 0.6749, 0.6372], ["Si", 0.3326, 0.1693, 0.6342], ["Si", 0.5016, 0.4993, 0.6353], ["Si", 0.6653, 0.8319, 0.6366], ["Si", 0.5035, 0.0056, 0.6356], ["Si", 0.6651, 0.33, 0.6336], ["Si", 0.8331, 0.6658, 0.6354], ["Si", 0.833, 0.1695, 0.6343], ["C", 0.1655, 0.669, 0.6227], ["C", 0.335, 0.0026, 0.6204], ["C", 0.1652, 0.1691, 0.6201], ["C", 0.3351, 0.5047, 0.6222], ["C", 0.5014, 0.8365, 0.6212], ["C", 0.5003, 0.3339, 0.6199], ["C", 0.6672, 0.6671, 0.6208], ["C", 0.8316, 0.0002, 0.6217], ["C", 0.6675, 0.1672, 0.6192], ["C", 0.834, 0.4995, 0.621], ["C", 0.9989, 0.8345, 0.6211], ["C", 0.0004, 0.336, 0.6202], ["Si", 0.1663, 0.6669, 0.5776], ["Si", 0.3337, 0.0003, 0.5767], ["Si", 0.1661, 0.167, 0.5766], ["Si", 0.3339, 0.5013, 0.5774], ["Si", 0.5002, 0.8338, 0.5773], ["Si", 0.5, 0.3334, 0.5764], ["Si", 0.6667, 0.6668, 0.577], ["Si", 0.8327, 0.9997, 0.5772], ["Si", 0.6665, 0.1664, 0.5762], ["Si", 0.8338, 0.4999, 0.5769], ["Si", 0.9997, 0.8335, 0.577], ["Si", 0.9999, 0.334, 0.5766], ["C", 0.1667, 0.5, 0.5622], ["C", 0.3333, 0.8333, 0.5622], ["C", 0.1667, 1.0, 0.5622], ["C", 0.3333, 0.3333, 0.5622], ["C", 0.5, 0.6667, 0.5622], ["C", 0.5, 0.1667, 0.5622], ["C", 0.6667, 0.5, 0.5622], ["C", 0.8333, 0.8333, 0.5622], ["C", 0.6667, 1.0, 0.5622], ["C", 0.8333, 0.3333, 0.5622], ["C", 0.0, 0.6667, 0.5622], ["C", 0.0, 0.1667, 0.5622], ["Si", 0.1667, 0.5, 0.5183], ["Si", 0.3333, 0.8333, 0.5183], ["Si", 0.1667, 1.0, 0.5183], ["Si", 0.3333, 0.3333, 0.5183], ["Si", 0.5, 0.6667, 0.5183], ["Si", 0.5, 0.1667, 0.5183], ["Si", 0.6667, 0.5, 0.5183], ["Si", 0.8333, 0.8333, 0.5183], ["Si", 0.6667, 1.0, 0.5183], ["Si", 0.8333, 0.3333, 0.5183], ["Si", 0.0, 0.6667, 0.5183], ["Si", 0.0, 0.1667, 0.5183], ["C", 0.1667, 0.6667, 0.5037], ["C", 0.3333, 0.0, 0.5037], ["C", 0.1667, 0.1667, 0.5037], ["C", 0.3333, 0.5, 0.5037], ["C", 0.5, 0.8333, 0.5037], ["C", 0.5, 0.3333, 0.5037], ["C", 0.6667, 0.6667, 0.5037], ["C", 0.8333, 0.0, 0.5037], ["C", 0.6667, 0.1667, 0.5037], ["C", 0.8333, 0.5, 0.5037], ["C", 0.0, 0.8333, 0.5037], ["C", 0.0, 0.3333, 0.5037], ["Si", 0.1667, 0.6667, 0.46], ["Si", 0.3333, 0.0, 0.46], ["Si", 0.1667, 0.1667, 0.46], ["Si", 0.3333, 0.5, 0.46], ["Si", 0.5, 0.8333, 0.46], ["Si", 0.5, 0.3333, 0.46], ["Si", 0.6667, 0.6667, 0.46], ["Si", 0.8333, 0.0, 0.46], ["Si", 0.6667, 0.1667, 0.46], ["Si", 0.8333, 0.5, 0.46], ["Si", 0.0, 0.8333, 0.46], ["Si", 0.0, 0.3333, 0.46], ["C", 1.0, 0.5, 0.4455], ["C", 0.1667, 0.8333, 0.4455], ["C", 0.0, 0.0, 0.4455], ["C", 0.1667, 0.3333, 0.4455], ["C", 0.3333, 0.6667, 0.4455], ["C", 0.3333, 0.1667, 0.4455], ["C", 0.5, 0.5, 0.4455], ["C", 0.6667, 0.8333, 0.4455], ["C", 0.5, 1.0, 0.4455], ["C", 0.6667, 0.3333, 0.4455], ["C", 0.8333, 0.6667, 0.4455], ["C", 0.8333, 0.1667, 0.4455], ["Si", 1.0, 0.5, 0.4016], ["Si", 0.1667, 0.8333, 0.4016], ["Si", 0.0, 0.0, 0.4016], ["Si", 0.1667, 0.3333, 0.4016], ["Si", 0.3333, 0.6667, 0.4016], ["Si", 0.3333, 0.1667, 0.4016], ["Si", 0.5, 0.5, 0.4016], ["Si", 0.6667, 0.8333, 0.4016], ["Si", 0.5, 1.0, 0.4016], ["Si", 0.6667, 0.3333, 0.4016], ["Si", 0.8333, 0.6667, 0.4016], ["Si", 0.8333, 0.1667, 0.4016], ["C", 0.1667, 0.6667, 0.387], ["C", 0.3333, 0.0, 0.387], ["C", 0.1667, 0.1667, 0.387], ["C", 0.3333, 0.5, 0.387], ["C", 0.5, 0.8333, 0.387], ["C", 0.5, 0.3333, 0.387], ["C", 0.6667, 0.6667, 0.387], ["C", 0.8333, 0.0, 0.387], ["C", 0.6667, 0.1667, 0.387], ["C", 0.8333, 0.5, 0.387], ["C", 0.0, 0.8333, 0.387], ["C", 0.0, 0.3333, 0.387], ["H", 0.1667, 0.6667, 0.3622], ["H", 0.3333, 0.0, 0.3622], ["H", 0.1667, 0.1667, 0.3622], ["H", 0.3333, 0.5, 0.3622], ["H", 0.5, 0.8333, 0.3622], ["H", 0.5, 0.3333, 0.3622], ["H", 0.6667, 0.6667, 0.3622], ["H", 0.8333, 0.0, 0.3622], ["H", 0.6667, 0.1667, 0.3622], ["H", 0.8333, 0.5, 0.3622], ["H", 0.0, 0.8333, 0.3622], ["H", 0.0, 0.3333, 0.3622], ["Si", 0.0037, 0.499, 0.9988], ["Si", 0.1649, 0.8396, 0.9984], ["Si", 0.9974, 0.9982, 0.0012], ["Si", 0.1604, 0.3243, 0.0004], ["Si", 0.3294, 0.6674, 0.0011], ["Si", 0.3325, 0.1654, 0.0018], ["Si", 0.4965, 0.4969, 0.9987], ["Si", 0.6619, 0.8294, 0.9997], ["Si", 0.5016, 0.0024, 0.9993], ["Si", 0.672, 0.3368, 0.0001], ["Si", 0.8353, 0.6706, 0.9995], ["Si", 0.832, 0.1638, 0.0011], ["C", 0.1644, 0.6694, 0.0137], ["C", 0.3351, 0.0003, 0.0145], ["C", 0.1654, 0.1644, 0.0162], ["C", 0.3294, 0.4966, 0.0135], ["C", 0.498, 0.8336, 0.0143], ["C", 0.502, 0.3344, 0.0136], ["C", 0.6631, 0.6632, 0.0137], ["C", 0.8293, 0.9963, 0.0146], ["C", 0.6678, 0.1683, 0.0146], ["C", 0.8375, 0.5026, 0.0136], ["C", 0.999, 0.8343, 0.0153], ["C", 0.9988, 0.3313, 0.0147], ["Si", 0.1659, 0.6675, 0.0579], ["Si", 0.3335, 0.9995, 0.0582], ["Si", 0.1663, 0.1662, 0.0591], ["Si", 0.3328, 0.4992, 0.058], ["Si", 0.4996, 0.8336, 0.0582], ["Si", 0.5007, 0.334, 0.0581], ["Si", 0.6658, 0.6659, 0.0579], ["Si", 0.8324, 0.9989, 0.0584], ["Si", 0.6668, 0.167, 0.0584], ["Si", 0.8346, 0.5007, 0.0579], ["Si", 0.0, 0.8335, 0.0584], ["Si", 0.9999, 0.3331, 0.0584], ["C", 0.1667, 0.5, 0.0728], ["C", 0.3333, 0.8333, 0.0728], ["C", 0.1667, 1.0, 0.0728], ["C", 0.3333, 0.3333, 0.0728], ["C", 0.5, 0.6667, 0.0728], ["C", 0.5, 0.1667, 0.0728], ["C", 0.6667, 0.5, 0.0728], ["C", 0.8333, 0.8333, 0.0728], ["C", 0.6667, 1.0, 0.0728], ["C", 0.8333, 0.3333, 0.0728], ["C", 0.0, 0.6667, 0.0728], ["C", 0.0, 0.1667, 0.0728], ["Si", 0.1667, 0.5, 0.1167], ["Si", 0.3333, 0.8333, 0.1167], ["Si", 0.1667, 1.0, 0.1167], ["Si", 0.3333, 0.3333, 0.1167], ["Si", 0.5, 0.6667, 0.1167], ["Si", 0.5, 0.1667, 0.1167], ["Si", 0.6667, 0.5, 0.1167], ["Si", 0.8333, 0.8333, 0.1167], ["Si", 0.6667, 1.0, 0.1167], ["Si", 0.8333, 0.3333, 0.1167], ["Si", 0.0, 0.6667, 0.1167], ["Si", 0.0, 0.1667, 0.1167], ["C", 0.1667, 0.6667, 0.1313], ["C", 0.3333, 0.0, 0.1313], ["C", 0.1667, 0.1667, 0.1313], ["C", 0.3333, 0.5, 0.1313], ["C", 0.5, 0.8333, 0.1313], ["C", 0.5, 0.3333, 0.1313], ["C", 0.6667, 0.6667, 0.1313], ["C", 0.8333, 0.0, 0.1313], ["C", 0.6667, 0.1667, 0.1313], ["C", 0.8333, 0.5, 0.1313], ["C", 0.0, 0.8333, 0.1313], ["C", 0.0, 0.3333, 0.1313], ["Si", 0.1667, 0.6667, 0.175], ["Si", 0.3333, 0.0, 0.175], ["Si", 0.1667, 0.1667, 0.175], ["Si", 0.3333, 0.5, 0.175], ["Si", 0.5, 0.8333, 0.175], ["Si", 0.5, 0.3333, 0.175], ["Si", 0.6667, 0.6667, 0.175], ["Si", 0.8333, 0.0, 0.175], ["Si", 0.6667, 0.1667, 0.175], ["Si", 0.8333, 0.5, 0.175], ["Si", 0.0, 0.8333, 0.175], ["Si", 0.0, 0.3333, 0.175], ["C", 1.0, 0.5, 0.1895], ["C", 0.1667, 0.8333, 0.1895], ["C", 0.0, 0.0, 0.1895], ["C", 0.1667, 0.3333, 0.1895], ["C", 0.3333, 0.6667, 0.1895], ["C", 0.3333, 0.1667, 0.1895], ["C", 0.5, 0.5, 0.1895], ["C", 0.6667, 0.8333, 0.1895], ["C", 0.5, 1.0, 0.1895], ["C", 0.6667, 0.3333, 0.1895], ["C", 0.8333, 0.6667, 0.1895], ["C", 0.8333, 0.1667, 0.1895], ["Si", 1.0, 0.5, 0.2334], ["Si", 0.1667, 0.8333, 0.2334], ["Si", 0.0, 0.0, 0.2334], ["Si", 0.1667, 0.3333, 0.2334], ["Si", 0.3333, 0.6667, 0.2334], ["Si", 0.3333, 0.1667, 0.2334], ["Si", 0.5, 0.5, 0.2334], ["Si", 0.6667, 0.8333, 0.2334], ["Si", 0.5, 1.0, 0.2334], ["Si", 0.6667, 0.3333, 0.2334], ["Si", 0.8333, 0.6667, 0.2334], ["Si", 0.8333, 0.1667, 0.2334], ["C", 0.1667, 0.6667, 0.248], ["C", 0.3333, 0.0, 0.248], ["C", 0.1667, 0.1667, 0.248], ["C", 0.3333, 0.5, 0.248], ["C", 0.5, 0.8333, 0.248], ["C", 0.5, 0.3333, 0.248], ["C", 0.6667, 0.6667, 0.248], ["C", 0.8333, 0.0, 0.248], ["C", 0.6667, 0.1667, 0.248], ["C", 0.8333, 0.5, 0.248], ["C", 0.0, 0.8333, 0.248], ["C", 0.0, 0.3333, 0.248], ["H", 0.1667, 0.6667, 0.2728], ["H", 0.3333, 0.0, 0.2728], ["H", 0.1667, 0.1667, 0.2728], ["H", 0.3333, 0.5, 0.2728], ["H", 0.5, 0.8333, 0.2728], ["H", 0.5, 0.3333, 0.2728], ["H", 0.6667, 0.6667, 0.2728], ["H", 0.8333, 0.0, 0.2728], ["H", 0.6667, 0.1667, 0.2728], ["H", 0.8333, 0.5, 0.2728], ["H", 0.0, 0.8333, 0.2728], ["H", 0.0, 0.3333, 0.2728], ["O", 0.7592, 0.5425, 0.9122], ["Be", 0.7049, 0.3355, 0.7475], ["O", 0.6957, 0.8354, 0.7512], ["Be", 0.1797, 0.5106, 0.8488], ["O", 0.5066, 0.0707, 0.7647], ["O", 0.2569, 0.3583, 0.7783], ["O", 0.6175, 0.4197, 0.8512], ["O", 0.1949, 0.8195, 0.8755], ["O", 0.1043, 0.5299, 0.7775], ["O", 0.2851, 0.4868, 0.9199], ["O", 0.3443, 0.7021, 0.6751], ["O", 0.3424, 0.5694, 0.8561], ["O", 0.4175, 0.782, 0.902], ["O", 0.093, 0.9767, 0.8463], ["Be", 0.9751, 0.5398, 0.7086], ["O", 0.5778, 0.5175, 0.793], ["O", 0.0775, 0.136, 0.803], ["Be", 0.2739, 0.3895, 0.6982], ["O", 0.5071, 0.4885, 0.6731], ["Be", 0.8413, 0.1961, 0.7359], ["O", 0.5926, 0.6708, 0.8961], ["O", 0.6645, 0.7138, 0.8406], ["O", 0.2511, 0.9133, 0.8189], ["O", 0.9175, 0.6475, 0.8449], ["O", 0.3643, 0.3045, 0.8273], ["Hf", 0.0086, 0.0016, 0.8863], ["Be", 0.2489, 0.7496, 0.8992], ["O", 0.7727, 0.3546, 0.783], ["O", 0.8903, 0.0569, 0.8533], ["Hf", 0.9516, 0.5316, 0.8044], ["O", 0.0059, 0.0143, 0.9632], ["O", 0.8369, 0.1563, 0.9625], ["Be", 0.2804, 0.6235, 0.7737], ["Hf", 0.8991, 0.2347, 0.8753], ["O", 0.1114, 0.6709, 0.7235], ["O", 0.4774, 0.4848, 0.9591], ["Hf", 0.2995, 0.827, 0.7051], ["O", 0.1273, 0.6074, 0.913], ["O", 0.6577, 0.8164, 0.6744], ["Be", 0.4041, 0.132, 0.7524], ["O", 0.3218, 0.3237, 0.8863], ["O", 0.4965, 0.8793, 0.7242], ["O", 0.2418, 0.2567, 0.7216], ["O", 0.0179, 0.7228, 0.7817], ["Hf", 0.0964, 0.9433, 0.7949], ["O", 0.3046, 0.0041, 0.7258], ["Hf", 0.4262, 0.936, 0.7993], ["Be", 0.8429, 0.6924, 0.9289], ["Be", 0.5704, 0.0351, 0.7368], ["O", 0.2833, 0.1192, 0.7785], ["O", 0.6664, 0.0997, 0.8882], ["Be", 0.5215, 0.4193, 0.8222], ["O", 0.14, 0.2929, 0.9619], ["O", 0.3218, 0.1712, 0.6716], ["O", 0.5291, 0.8361, 0.8188], ["O", 0.8332, 0.1915, 0.6722], ["O", 0.9946, 0.2986, 0.723], ["O", 0.1101, 0.5918, 0.8372], ["Be", 0.1919, 0.5565, 0.9403], ["Hf", 0.6763, 0.1651, 0.9335], ["Hf", 0.4383, 0.4392, 0.7526], ["O", 0.2945, 0.777, 0.769], ["Hf", 0.4866, 0.6752, 0.9337], ["Be", 0.9736, 0.141, 0.9478], ["O", 0.8219, 0.3157, 0.8401], ["Hf", 0.6768, 0.4867, 0.6986], ["Hf", 0.5139, 0.753, 0.8629], ["O", 0.8389, 0.6824, 0.9627], ["O", 0.9551, 0.1349, 0.9111], ["O", 0.1518, 0.3428, 0.6729], ["O", 0.1624, 0.8702, 0.9618], ["O", 0.1073, 0.3709, 0.8677], ["Be", 0.6675, 0.4043, 0.9301], ["Be", 0.8517, 0.9551, 0.7609], ["O", 0.8877, 0.8021, 0.9005], ["Hf", 0.2982, 0.2983, 0.9325], ["Be", 0.9805, 0.4876, 0.9261], ["Be", 0.1251, 0.6874, 0.7602], ["O", 0.995, 0.4787, 0.6758], ["O", 0.6249, 0.5929, 0.7297], ["Be", 0.1578, 0.0058, 0.9496], ["O", 0.1739, 0.0804, 0.9166], ["O", 0.1787, 0.866, 0.6736], ["Be", 0.9927, 0.3226, 0.6866], ["O", 0.5226, 0.0281, 0.6732], ["O", 0.5697, 0.2632, 0.9121], ["Hf", 0.7483, 0.6239, 0.8695], ["O", 0.8598, 0.1125, 0.7633], ["O", 0.0065, 0.0032, 0.6733], ["O", 0.8226, 0.4673, 0.7254], ["O", 0.4309, 0.6319, 0.7726], ["Be", 0.2378, 0.9581, 0.8543], ["O", 0.3723, 0.1138, 0.8651], ["O", 0.0269, 0.4921, 0.9612], ["Hf", 0.1705, 0.0524, 0.7019], ["Be", 0.3395, 0.2403, 0.8596], ["Hf", 0.5516, 0.7288, 0.7129], ["Be", 0.2674, 0.4363, 0.883], ["Be", 0.076, 0.694, 0.8564], ["O", 0.5242, 0.0205, 0.9616], ["Be", 0.7208, 0.2476, 0.8105], ["O", 0.5741, 0.1249, 0.8231], ["O", 0.8668, 0.3433, 0.9117], ["O", 0.3626, 0.5262, 0.7183], ["Hf", 0.6279, 0.7313, 0.793], ["Hf", 0.5852, 0.2176, 0.8654], ["O", 0.6967, 0.1791, 0.7239], ["Be", 0.2547, 0.2373, 0.8008], ["O", 0.0231, 0.0028, 0.746], ["O", 0.6618, 0.3151, 0.6721], ["O", 0.8258, 0.6456, 0.6734], ["O", 0.6882, 0.3403, 0.9618], ["Be", 0.9316, 0.0348, 0.8201], ["O", 0.5336, 0.3112, 0.7414], ["O", 0.6405, 0.8119, 0.9619], ["O", 0.3226, 0.6622, 0.9628], ["Be", 0.6738, 0.1725, 0.6857], ["O", 0.3167, 0.1634, 0.964], ["O", 0.862, 0.8961, 0.7977], ["Hf", 0.08, 0.2159, 0.7549]]}, "structure_after_r2scan": {"lattice_angstrom": [[9.228, 5.328, 0.0], [-9.228, 5.328, 0.0], [0.0, 0.0, 43.156]], "sites_fractional": [["Si", 0.9984, 0.4981, 0.6368], ["Si", 0.1678, 0.8396, 0.6352], ["Si", 0.9992, 0.001, 0.6355], ["Si", 0.1655, 0.3353, 0.6344], ["Si", 0.3363, 0.6738, 0.6368], ["Si", 0.3325, 0.1687, 0.6341], ["Si", 0.5026, 0.4996, 0.6351], ["Si", 0.6655, 0.8311, 0.6363], ["Si", 0.5033, 0.0045, 0.6354], ["Si", 0.6648, 0.3292, 0.6334], ["Si", 0.8331, 0.6649, 0.6353], ["Si", 0.8328, 0.1685, 0.6339], ["C", 0.1655, 0.6682, 0.6227], ["C", 0.3349, 0.0021, 0.6204], ["C", 0.1652, 0.1684, 0.6201], ["C", 0.3351, 0.5038, 0.6222], ["C", 0.5015, 0.8357, 0.6211], ["C", 0.5, 0.3333, 0.6199], ["C", 0.668, 0.6671, 0.6206], ["C", 0.8319, 0.9997, 0.6216], ["C", 0.6673, 0.1666, 0.619], ["C", 0.8337, 0.4986, 0.6209], ["C", 0.9991, 0.8336, 0.6211], ["C", 0.0003, 0.3352, 0.6201], ["Si", 0.1662, 0.6667, 0.5776], ["Si", 0.3338, 0.0002, 0.5768], ["Si", 0.1661, 0.1669, 0.5767], ["Si", 0.3339, 0.5011, 0.5774], ["Si", 0.5003, 0.8337, 0.5772], ["Si", 0.4999, 0.3332, 0.5764], ["Si", 0.6669, 0.6668, 0.577], ["Si", 0.8328, 0.9996, 0.5772], ["Si", 0.6665, 0.1663, 0.5761], ["Si", 0.8337, 0.4996, 0.5769], ["Si", 0.9996, 0.8332, 0.577], ["Si", 0.9999, 0.3338, 0.5766], ["C", 0.1667, 0.5, 0.5622], ["C", 0.3333, 0.8333, 0.5622], ["C", 0.1667, 1.0, 0.5622], ["C", 0.3333, 0.3333, 0.5622], ["C", 0.5, 0.6667, 0.5622], ["C", 0.5, 0.1667, 0.5622], ["C", 0.6667, 0.5, 0.5622], ["C", 0.8333, 0.8333, 0.5622], ["C", 0.6667, 1.0, 0.5622], ["C", 0.8333, 0.3333, 0.5622], ["C", 0.0, 0.6667, 0.5622], ["C", 0.0, 0.1667, 0.5622], ["Si", 0.1667, 0.5, 0.5183], ["Si", 0.3333, 0.8333, 0.5183], ["Si", 0.1667, 1.0, 0.5183], ["Si", 0.3333, 0.3333, 0.5183], ["Si", 0.5, 0.6667, 0.5183], ["Si", 0.5, 0.1667, 0.5183], ["Si", 0.6667, 0.5, 0.5183], ["Si", 0.8333, 0.8333, 0.5183], ["Si", 0.6667, 1.0, 0.5183], ["Si", 0.8333, 0.3333, 0.5183], ["Si", 0.0, 0.6667, 0.5183], ["Si", 0.0, 0.1667, 0.5183], ["C", 0.1667, 0.6667, 0.5037], ["C", 0.3333, 0.0, 0.5037], ["C", 0.1667, 0.1667, 0.5037], ["C", 0.3333, 0.5, 0.5037], ["C", 0.5, 0.8333, 0.5037], ["C", 0.5, 0.3333, 0.5037], ["C", 0.6667, 0.6667, 0.5037], ["C", 0.8333, 0.0, 0.5037], ["C", 0.6667, 0.1667, 0.5037], ["C", 0.8333, 0.5, 0.5037], ["C", 0.0, 0.8333, 0.5037], ["C", 0.0, 0.3333, 0.5037], ["Si", 0.1667, 0.6667, 0.46], ["Si", 0.3333, 0.0, 0.46], ["Si", 0.1667, 0.1667, 0.46], ["Si", 0.3333, 0.5, 0.46], ["Si", 0.5, 0.8333, 0.46], ["Si", 0.5, 0.3333, 0.46], ["Si", 0.6667, 0.6667, 0.46], ["Si", 0.8333, 0.0, 0.46], ["Si", 0.6667, 0.1667, 0.46], ["Si", 0.8333, 0.5, 0.46], ["Si", 0.0, 0.8333, 0.46], ["Si", 0.0, 0.3333, 0.46], ["C", 1.0, 0.5, 0.4455], ["C", 0.1667, 0.8333, 0.4455], ["C", 0.0, 0.0, 0.4455], ["C", 0.1667, 0.3333, 0.4455], ["C", 0.3333, 0.6667, 0.4455], ["C", 0.3333, 0.1667, 0.4455], ["C", 0.5, 0.5, 0.4455], ["C", 0.6667, 0.8333, 0.4455], ["C", 0.5, 1.0, 0.4455], ["C", 0.6667, 0.3333, 0.4455], ["C", 0.8333, 0.6667, 0.4455], ["C", 0.8333, 0.1667, 0.4455], ["Si", 1.0, 0.5, 0.4016], ["Si", 0.1667, 0.8333, 0.4016], ["Si", 0.0, 0.0, 0.4016], ["Si", 0.1667, 0.3333, 0.4016], ["Si", 0.3333, 0.6667, 0.4016], ["Si", 0.3333, 0.1667, 0.4016], ["Si", 0.5, 0.5, 0.4016], ["Si", 0.6667, 0.8333, 0.4016], ["Si", 0.5, 1.0, 0.4016], ["Si", 0.6667, 0.3333, 0.4016], ["Si", 0.8333, 0.6667, 0.4016], ["Si", 0.8333, 0.1667, 0.4016], ["C", 0.1667, 0.6667, 0.387], ["C", 0.3333, 0.0, 0.387], ["C", 0.1667, 0.1667, 0.387], ["C", 0.3333, 0.5, 0.387], ["C", 0.5, 0.8333, 0.387], ["C", 0.5, 0.3333, 0.387], ["C", 0.6667, 0.6667, 0.387], ["C", 0.8333, 0.0, 0.387], ["C", 0.6667, 0.1667, 0.387], ["C", 0.8333, 0.5, 0.387], ["C", 0.0, 0.8333, 0.387], ["C", 0.0, 0.3333, 0.387], ["H", 0.1667, 0.6667, 0.3622], ["H", 0.3333, 0.0, 0.3622], ["H", 0.1667, 0.1667, 0.3622], ["H", 0.3333, 0.5, 0.3622], ["H", 0.5, 0.8333, 0.3622], ["H", 0.5, 0.3333, 0.3622], ["H", 0.6667, 0.6667, 0.3622], ["H", 0.8333, 0.0, 0.3622], ["H", 0.6667, 0.1667, 0.3622], ["H", 0.8333, 0.5, 0.3622], ["H", 0.0, 0.8333, 0.3622], ["H", 0.0, 0.3333, 0.3622], ["Si", 0.0038, 0.4983, 0.9985], ["Si", 0.165, 0.8385, 0.9982], ["Si", 0.9978, 0.9972, 0.0011], ["Si", 0.1606, 0.3236, 0.0004], ["Si", 0.3296, 0.6666, 0.0007], ["Si", 0.3324, 0.1643, 0.0018], ["Si", 0.4969, 0.496, 0.9987], ["Si", 0.662, 0.8283, 0.9995], ["Si", 0.5013, 0.001, 0.9992], ["Si", 0.6719, 0.335, 0.9999], ["Si", 0.8351, 0.6692, 0.9992], ["Si", 0.8324, 0.1628, 0.001], ["C", 0.1647, 0.6685, 0.0135], ["C", 0.3351, 0.9993, 0.0145], ["C", 0.1657, 0.1637, 0.0161], ["C", 0.3298, 0.4962, 0.0133], ["C", 0.4981, 0.8324, 0.0142], ["C", 0.5021, 0.3332, 0.0135], ["C", 0.6637, 0.6625, 0.0136], ["C", 0.8295, 0.9953, 0.0145], ["C", 0.6679, 0.1671, 0.0145], ["C", 0.8373, 0.5015, 0.0133], ["C", 0.9988, 0.8328, 0.0151], ["C", 0.9989, 0.3307, 0.0145], ["Si", 0.1659, 0.6675, 0.0578], ["Si", 0.3335, 0.9993, 0.0581], ["Si", 0.1663, 0.166, 0.059], ["Si", 0.3326, 0.499, 0.0579], ["Si", 0.4995, 0.8334, 0.0581], ["Si", 0.5008, 0.3337, 0.0581], ["Si", 0.6659, 0.6657, 0.0578], ["Si", 0.8323, 0.9986, 0.0583], ["Si", 0.6669, 0.1668, 0.0583], ["Si", 0.8347, 0.5005, 0.0577], ["Si", 0.9999, 0.8332, 0.0583], ["Si", 0.9998, 0.333, 0.0583], ["C", 0.1667, 0.5, 0.0728], ["C", 0.3333, 0.8333, 0.0728], ["C", 0.1667, 1.0, 0.0728], ["C", 0.3333, 0.3333, 0.0728], ["C", 0.5, 0.6667, 0.0728], ["C", 0.5, 0.1667, 0.0728], ["C", 0.6667, 0.5, 0.0728], ["C", 0.8333, 0.8333, 0.0728], ["C", 0.6667, 1.0, 0.0728], ["C", 0.8333, 0.3333, 0.0728], ["C", 0.0, 0.6667, 0.0728], ["C", 0.0, 0.1667, 0.0728], ["Si", 0.1667, 0.5, 0.1167], ["Si", 0.3333, 0.8333, 0.1167], ["Si", 0.1667, 1.0, 0.1167], ["Si", 0.3333, 0.3333, 0.1167], ["Si", 0.5, 0.6667, 0.1167], ["Si", 0.5, 0.1667, 0.1167], ["Si", 0.6667, 0.5, 0.1167], ["Si", 0.8333, 0.8333, 0.1167], ["Si", 0.6667, 1.0, 0.1167], ["Si", 0.8333, 0.3333, 0.1167], ["Si", 0.0, 0.6667, 0.1167], ["Si", 0.0, 0.1667, 0.1167], ["C", 0.1667, 0.6667, 0.1313], ["C", 0.3333, 0.0, 0.1313], ["C", 0.1667, 0.1667, 0.1313], ["C", 0.3333, 0.5, 0.1313], ["C", 0.5, 0.8333, 0.1313], ["C", 0.5, 0.3333, 0.1313], ["C", 0.6667, 0.6667, 0.1313], ["C", 0.8333, 0.0, 0.1313], ["C", 0.6667, 0.1667, 0.1313], ["C", 0.8333, 0.5, 0.1313], ["C", 0.0, 0.8333, 0.1313], ["C", 0.0, 0.3333, 0.1313], ["Si", 0.1667, 0.6667, 0.175], ["Si", 0.3333, 0.0, 0.175], ["Si", 0.1667, 0.1667, 0.175], ["Si", 0.3333, 0.5, 0.175], ["Si", 0.5, 0.8333, 0.175], ["Si", 0.5, 0.3333, 0.175], ["Si", 0.6667, 0.6667, 0.175], ["Si", 0.8333, 0.0, 0.175], ["Si", 0.6667, 0.1667, 0.175], ["Si", 0.8333, 0.5, 0.175], ["Si", 0.0, 0.8333, 0.175], ["Si", 0.0, 0.3333, 0.175], ["C", 1.0, 0.5, 0.1895], ["C", 0.1667, 0.8333, 0.1895], ["C", 0.0, 0.0, 0.1895], ["C", 0.1667, 0.3333, 0.1895], ["C", 0.3333, 0.6667, 0.1895], ["C", 0.3333, 0.1667, 0.1895], ["C", 0.5, 0.5, 0.1895], ["C", 0.6667, 0.8333, 0.1895], ["C", 0.5, 1.0, 0.1895], ["C", 0.6667, 0.3333, 0.1895], ["C", 0.8333, 0.6667, 0.1895], ["C", 0.8333, 0.1667, 0.1895], ["Si", 1.0, 0.5, 0.2334], ["Si", 0.1667, 0.8333, 0.2334], ["Si", 0.0, 0.0, 0.2334], ["Si", 0.1667, 0.3333, 0.2334], ["Si", 0.3333, 0.6667, 0.2334], ["Si", 0.3333, 0.1667, 0.2334], ["Si", 0.5, 0.5, 0.2334], ["Si", 0.6667, 0.8333, 0.2334], ["Si", 0.5, 1.0, 0.2334], ["Si", 0.6667, 0.3333, 0.2334], ["Si", 0.8333, 0.6667, 0.2334], ["Si", 0.8333, 0.1667, 0.2334], ["C", 0.1667, 0.6667, 0.248], ["C", 0.3333, 0.0, 0.248], ["C", 0.1667, 0.1667, 0.248], ["C", 0.3333, 0.5, 0.248], ["C", 0.5, 0.8333, 0.248], ["C", 0.5, 0.3333, 0.248], ["C", 0.6667, 0.6667, 0.248], ["C", 0.8333, 0.0, 0.248], ["C", 0.6667, 0.1667, 0.248], ["C", 0.8333, 0.5, 0.248], ["C", 0.0, 0.8333, 0.248], ["C", 0.0, 0.3333, 0.248], ["H", 0.1667, 0.6667, 0.2728], ["H", 0.3333, 0.0, 0.2728], ["H", 0.1667, 0.1667, 0.2728], ["H", 0.3333, 0.5, 0.2728], ["H", 0.5, 0.8333, 0.2728], ["H", 0.5, 0.3333, 0.2728], ["H", 0.6667, 0.6667, 0.2728], ["H", 0.8333, 0.0, 0.2728], ["H", 0.6667, 0.1667, 0.2728], ["H", 0.8333, 0.5, 0.2728], ["H", 0.0, 0.8333, 0.2728], ["H", 0.0, 0.3333, 0.2728], ["O", 0.7607, 0.536, 0.9119], ["Be", 0.7053, 0.3341, 0.7476], ["O", 0.6965, 0.8282, 0.7508], ["Be", 0.1831, 0.5044, 0.8482], ["O", 0.5061, 0.0656, 0.7645], ["O", 0.2537, 0.3566, 0.7783], ["O", 0.6192, 0.4134, 0.8507], ["O", 0.2003, 0.8155, 0.8739], ["O", 0.1034, 0.5252, 0.7765], ["O", 0.2849, 0.4839, 0.9196], ["O", 0.3448, 0.6998, 0.6749], ["O", 0.345, 0.5648, 0.8562], ["O", 0.4195, 0.7781, 0.9014], ["O", 0.0955, 0.9751, 0.8463], ["Be", 0.9752, 0.5372, 0.7086], ["O", 0.5759, 0.5094, 0.7927], ["O", 0.0768, 0.1322, 0.803], ["Be", 0.2616, 0.3838, 0.6993], ["O", 0.5141, 0.4932, 0.6728], ["Be", 0.84, 0.1913, 0.7356], ["O", 0.5953, 0.6671, 0.8962], ["O", 0.6636, 0.7028, 0.8402], ["O", 0.2547, 0.9148, 0.8175], ["O", 0.92, 0.6417, 0.8446], ["O", 0.363, 0.3015, 0.8273], ["Hf", 0.0098, 0.9964, 0.8864], ["Be", 0.2519, 0.7467, 0.8985], ["O", 0.7727, 0.3485, 0.7827], ["O", 0.8913, 0.0511, 0.8535], ["Hf", 0.952, 0.5265, 0.8039], ["O", 0.0073, 0.0132, 0.9631], ["O", 0.838, 0.1544, 0.9624], ["Be", 0.2806, 0.6178, 0.773], ["Hf", 0.902, 0.2306, 0.8752], ["O", 0.1118, 0.6679, 0.7232], ["O", 0.4771, 0.483, 0.9591], ["Hf", 0.3008, 0.8246, 0.7049], ["O", 0.1284, 0.6045, 0.9123], ["O", 0.6583, 0.8155, 0.6741], ["Be", 0.4056, 0.13, 0.7522], ["O", 0.3272, 0.322, 0.8865], ["O", 0.498, 0.8751, 0.7239], ["O", 0.2365, 0.2517, 0.7214], ["O", 0.0199, 0.7195, 0.7813], ["Hf", 0.0978, 0.9423, 0.7935], ["O", 0.3058, 0.0014, 0.7257], ["Hf", 0.4282, 0.9303, 0.7989], ["Be", 0.8423, 0.6866, 0.9284], ["Be", 0.5709, 0.0308, 0.7365], ["O", 0.2839, 0.1223, 0.7774], ["O", 0.6685, 0.0944, 0.8882], ["Be", 0.5213, 0.414, 0.8223], ["O", 0.1402, 0.292, 0.9618], ["O", 0.3215, 0.1707, 0.6716], ["O", 0.5298, 0.8288, 0.8185], ["O", 0.8317, 0.1899, 0.6719], ["O", 0.9932, 0.2946, 0.7227], ["O", 0.1127, 0.5849, 0.8363], ["Be", 0.1918, 0.5555, 0.9402], ["Hf", 0.6767, 0.1585, 0.9336], ["Hf", 0.4359, 0.4324, 0.7524], ["O", 0.2952, 0.7714, 0.7686], ["Hf", 0.4874, 0.6722, 0.9337], ["Be", 0.9742, 0.1383, 0.9479], ["O", 0.8256, 0.3106, 0.8397], ["Hf", 0.6781, 0.4854, 0.6983], ["Hf", 0.5177, 0.7479, 0.8629], ["O", 0.8383, 0.68, 0.9623], ["O", 0.9559, 0.1303, 0.9112], ["O", 0.1482, 0.34, 0.6727], ["O", 0.1632, 0.8686, 0.9616], ["O", 0.1104, 0.3641, 0.8671], ["Be", 0.6692, 0.3978, 0.9298], ["Be", 0.8502, 0.9489, 0.761], ["O", 0.8903, 0.7958, 0.8999], ["Hf", 0.2992, 0.2968, 0.9328], ["Be", 0.981, 0.4846, 0.9256], ["Be", 0.1249, 0.6817, 0.7599], ["O", 0.9938, 0.4763, 0.6756], ["O", 0.6201, 0.5855, 0.7297], ["Be", 0.1592, 0.0047, 0.9496], ["O", 0.1754, 0.0776, 0.9163], ["O", 0.1789, 0.8635, 0.6736], ["Be", 0.9896, 0.3194, 0.6863], ["O", 0.521, 0.0258, 0.673], ["O", 0.5724, 0.2581, 0.9116], ["Hf", 0.7502, 0.6176, 0.8692], ["O", 0.857, 0.1056, 0.7627], ["O", 0.0074, 0.0025, 0.6732], ["O", 0.8232, 0.4646, 0.7254], ["O", 0.4314, 0.6269, 0.772], ["Be", 0.2388, 0.9554, 0.8533], ["O", 0.3739, 0.1098, 0.8643], ["O", 0.0283, 0.4922, 0.9608], ["Hf", 0.171, 0.0483, 0.7013], ["Be", 0.3406, 0.2365, 0.8595], ["Hf", 0.5493, 0.722, 0.7119], ["Be", 0.2705, 0.433, 0.883], ["Be", 0.0798, 0.6887, 0.8553], ["O", 0.523, 0.0172, 0.9614], ["Be", 0.7232, 0.2425, 0.8105], ["O", 0.5771, 0.118, 0.8229], ["O", 0.8689, 0.3395, 0.9113], ["O", 0.3582, 0.5209, 0.7183], ["Hf", 0.6276, 0.724, 0.7926], ["Hf", 0.5864, 0.2112, 0.8652], ["O", 0.696, 0.1742, 0.7234], ["Be", 0.2534, 0.2365, 0.8008], ["O", 0.0221, 0.9964, 0.7465], ["O", 0.6605, 0.3132, 0.6719], ["O", 0.8267, 0.6438, 0.6732], ["O", 0.6881, 0.3352, 0.9615], ["Be", 0.9332, 0.0279, 0.8207], ["O", 0.5332, 0.3056, 0.7411], ["O", 0.6405, 0.8108, 0.9616], ["O", 0.3234, 0.6615, 0.9624], ["Be", 0.6724, 0.1694, 0.6853], ["O", 0.3171, 0.1619, 0.9639], ["O", 0.8616, 0.8917, 0.7978], ["Hf", 0.0779, 0.211, 0.755]]}, "definitions": "The barrier for holes is the channel's valence edge less the insulator's, and that for electrons is the insulator's conduction edge less the channel's. By our own rule, the glass's valence edge passes over one filled level for every 20 anions, which in oxides usually puts it 0.2 to 0.7 eV under the highest, and with nitrogen can put it further. Its conduction edge passes over up to as many empty levels that are spread over fewer than ten atoms.", "run_times": ["r²SCAN and HSE06 on the channel's crystal (8 atoms): 8 s on 16 vCPUs (Intel Xeon).", "melt, quench and vibrations of the glass with PET-MAD, 6 runs (120 atoms): 1,316 to 4,186 s each on 4 vCPUs (AMD EPYC, Intel Xeon).", "r²SCAN relaxation of the glass in the DFT code, 6 runs (120 atoms): 196 to 1,055 s each on 16 vCPUs (AMD EPYC, Intel Xeon).", "levels of the glass in the DFT code, once with HSE06 and twice with dielectric-dependent PBE0, 6 runs (120 atoms): 458 to 954 s each on 16 vCPUs (AMD EPYC, Intel Xeon).", "melt and quench of the insulator on the channel with PET-MAD, 10 runs (288 atoms): 1,137 to 2,599 s each on 16 vCPUs (AMD EPYC).", "r²SCAN relaxation of the stack in the DFT code, 10 runs (384 atoms): 212 to 496 s each on 16 vCPUs (Intel Xeon)."]}